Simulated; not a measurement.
{"formula": "Rh2IrPt2", "space_group": "Immm", "property": "Mössbauer parameters", "of": {"nucleus": "193Ir"}, "method": {"name": "r²SCAN", "program": "dft", "known_error": "These runs use's own PAW data, which differ from the ground state's."}, "notes": ["Spin–orbit coupling is left out, which can move the gradients at and beside Ir and Pt. In our tests it moved some heavy elements' by next to nothing, and Bi's in Bi₂Se₃ by over half.", "The line was fitted to shifts from −2.26 to +0.26 mm/s, so one outside that range may be further off."], "structure": {"cell": {"a": 2.726, "b": 3.858, "c": 13.72}, "sites": [["Rh", "4i", 0, 0, 0.4039], ["Ir", "2a", 0, 0, 0], ["Pt", "4i", 0, 0, 0.1976]], "relaxed_in": "r²SCAN", "starting_structure": "a calculated one from the Alexandria database"}, "values": {"sites": {"Ir": {"isomer_shift_mm_per_s": 0.38, "quadrupole_splitting_mm_per_s": -0.15, "Vzz_1e21_V_per_m2": -0.97, "asymmetry": 0.31, "Vzz_axis": "along c (towards a neighbouring Pt)"}}}, "ground_state": {"method": "r²SCAN", "program": "dft", "energy_above_hull_meV_per_atom": 18, "magnetic_order": "none"}, "notes_on_the_results": {"notes": ["The parameters are for atoms at rest. Velocities are for the γ ray of 73 keV. The splitting has the sign of eQVzz, for the ground level's tabulated quadrupole moment Q of +751 mb (Stone, IAEA, INDC(NDS)-0833, 2021).", "At Ir, a coarser mesh of k-points changes the quadrupole splitting by 0.03 mm/s.", "By Löwdin's projections in the DFT code, Ir's d orbitals hold 7.80 electrons, and dxy + dx²−y² − (dxz + dyz)/2 − dz² is −0.02, with z along the axis of Vzz. These counts move charge from anions to cations, so they compare only between sites with like neighbours, and to about 0.03 electron. A positive imbalance makes Vzz more positive, but uneven p orbitals, which aren't counted, often outweigh it.", "The isomer shift is against Ir metal, from the density at the nucleus by a straight line that is fitted to the measured shifts of 7 sites. So few sites make the known error itself unsure, and five of them are complex ions, which we calculated in salts of our own choice."]}, "run_times": {"this_property": ["r²SCAN single point with electric field gradients (5 atoms, 5,400 k-points): 67 s on 4 vCPUs (Intel Xeon).", "r²SCAN single point with electric field gradients on a coarser k-mesh as a check (5 atoms, 2,688 k-points): 63 s on 4 vCPUs (Intel Xeon).", "r²SCAN single point (5 atoms, 1,280 k-points): 25 s on 4 vCPUs (AMD EPYC).", "Together these used 10 vCPU-minutes."]}}